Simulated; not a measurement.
{"material": "amorphous SiO₂/largely crystalline HfO₂ with an oxide layer of 75% Tb and 25% Ti", "family": "dipole layers between amorphous silica and largely crystalline hafnia", "design": {"dopant": "Ti", "codopant": "Tb", "share": 75}, "added_cations_1e14_per_cm2": {"Tb": 5.44, "Ti": 1.81}, "method": "Learned potentials made this structure. NEP89 quenched the two films, and PET-MAD relaxed them, and then, with every mass set to 25 u, melted the middle of the stack at 5000 K, held it at 3200 K for 4.5 ps, cooled it to 1400 K in 9 ps and then to 100 K, and relaxed it. r²SCAN in our DFT code at 500 eV (PAW, Γ point, dipole correction) then relaxed it for up to 12 steps, towards 0.12 eV/Å. Atoms tagged 0 stayed where the potentials put them, and those tagged 2 moved as one body. The undoped stacks' and crystalline oxides' values were calculated beforehand in our DFT code, with the same PAW files. A threshold shift is the vacuum step of a blank, which is the same stack with a layer of HfO₂, less this stack's. The learned potential is poor for open 4f shells, so it melted Y in place of Tb, and only the DFT relaxation tells the two apart. There Tb is trivalent, with its 4f electrons held in the core, so their levels are left out of the gap.", "check_against_measurements": "This method missed its check: for six elements, differences between mean shifts were 0.32 V off, where 0.25 was allowed and predicting no change gives 0.44. That supports a large change's direction, and not its size. The other quantities are unchecked. No measured shift was compared for Tb. Measured with Ti alone, in other stacks: about +0.25 V for 1 nm of its oxide (Maeng et al., Applied Physics Letters 96, 082905, 2010).", "limits": "There is no silicon channel, gate metal or fixed charge, and the layer was put at the interface by hand. The potentials have no explicit long-range electrostatics. PET-MAD's energies favour large dipoles more than r²SCAN's do, so it probably exaggerates differences between layers. The slab's free faces can set its gap. The melt's height is fixed by an assumed volume for each oxide, which the added thickness mostly repeats.", "note": "This is one small glass. Its step scatters from glass to glass by 0.6 to 1.2 V, depending on the layer, so only the mean of many is a prediction. A state's shares are as our DFT code divides it among the atoms, and another division would give other shares.", "caution": "Some of these results are doubtful; see the notes after them.", "zero_of_the_shifts": "The blank only adds HfO₂ to HfO₂, which should shift nothing, yet its vacuum step lies 0.26 ± 0.05 V from that of the stack with no layer, for an unknown cause. So the zero of these shifts is unsure by about that much, and those from the blank were mostly more negative than the measured ones. This layer's mean shift is negative from the blank and positive from the stack with no layer, so the calculation doesn't show which way it moves a threshold.", "threshold_shift_of_all_cells_V": {"mean": -0.257, "standard_error": 0.068, "cells": 128, "mean_from_the_stack_with_no_layer": 0.008}, "r2SCAN": {"vacuum_step_hafnia_less_silica_eV": -1.605, "slab_gap_eV": 3.534, "highest_filled_state_shares": {"Si": 0.0, "O": 0.93, "Hf": 0.04, "Tb": 0.03, "Ti": 0.0}, "lowest_empty_state_shares": {"Si": 0.0, "O": 0.21, "Hf": 0.07, "Tb": 0.01, "Ti": 0.71}, "threshold_shift_V": 0.004, "largest_force_left_eV_per_angstrom": 0.096, "dopants": {"Tb": {"effective_coordination_number": 5.81, "oxygen_bond_angstrom": 2.319, "share_of_its_oxygens_on_Si": 0.26, "share_of_its_oxygens_on_Hf": 0.74}, "Ti": {"effective_coordination_number": 3.96, "oxygen_bond_angstrom": 1.854, "share_of_its_oxygens_on_Si": 0.0, "share_of_its_oxygens_on_Hf": 0.62}}, "Si_O_Si_bridges": 44, "oxygens_on_one_Si": 8, "O_O_bonds": 0}, "structure_from_the_learned_potentials": {"cell_angstrom": [10.5, 10.5, 29.0], "elements": "Si Si Si Si O Si O O O O O O O O Si O Si O O O O Si Si O Si O Si Si O Si O Si O O Si O O Si Si O Si O O O Si O Si O O O O O O O O Si O O O Si O O O O O O Si O O O Si O O O O Hf Hf Hf O O Hf O Hf O Hf O O Hf O O Hf Hf O O Hf Hf O O Hf Hf O O O O Hf O O Hf O Hf O O Hf O O O O O O O Hf O O O O Hf Hf O O O O O Hf Hf O O O O O O O O Hf Hf Tb Tb Tb Ti O Tb Ti Tb O O O O O O O O O O Tb O O", "tags": "101101010100101010011001100100000010100100011100110111110010110101011110122222222111122111122121111111221112212121212212111211212211122212122222111111111111111111111", "positions_angstrom": [[6.286, 9.558, 16.031], [0.029, 0.477, 6.18], [5.412, 1.134, 11.078], [1.345, 1.073, 9.824], [0.359, 4.674, 5.541], [9.48, 2.618, 10.87], [9.82, 3.483, 7.563], [9.086, 1.253, 11.738], [0.684, 6.24, 7.75], [6.795, 0.342, 11.585], [0.181, 1.954, 5.528], [3.672, 9.9, 7.832], [10.019, 7.629, 9.904], [10.15, 7.222, 5.552], [4.716, 3.81, 9.512], [7.643, 7.976, 5.629], [10.271, 6.233, 9.081], [6.54, 6.491, 7.428], [8.519, 3.264, 5.26], [4.86, 0.034, 10.032], [1.11, 8.243, 11.913], [5.299, 6.483, 8.439], [2.772, 0.63, 7.23], [4.233, 4.447, 12.966], [8.287, 10.378, 11.198], [7.267, 3.893, 7.482], [9.726, 9.904, 8.701], [3.188, 5.017, 11.881], [4.418, 3.445, 7.931], [9.18, 8.419, 6.056], [9.658, 9.838, 5.38], [4.358, 3.107, 6.361], [4.987, 6.878, 5.349], [2.139, 1.494, 8.458], [0.204, 5.073, 11.761], [1.559, 10.446, 6.388], [7.306, 10.378, 15.127], [0.732, 6.16, 6.12], [6.57, 6.749, 5.839], [5.189, 7.998, 9.061], [3.713, 6.039, 6.012], [9.44, 8.628, 7.675], [3.912, 6.239, 7.616], [5.508, 2.557, 10.229], [4.191, 9.278, 9.272], [3.322, 6.642, 11.778], [8.556, 4.02, 8.437], [9.779, 0.637, 7.624], [4.608, 1.465, 12.447], [0.398, 10.164, 13.808], [2.232, 6.563, 5.619], [0.254, 2.258, 9.994], [5.533, 5.249, 9.476], [8.973, 9.041, 11.884], [8.376, 3.167, 9.812], [10.101, 7.882, 11.521], [7.074, 5.351, 5.189], [8.817, 5.601, 8.76], [9.767, 3.756, 11.994], [9.993, 3.36, 5.951], [0.5, 5.269, 10.171], [2.163, 0.979, 11.171], [3.708, 4.437, 5.664], [0.567, 10.122, 9.576], [3.584, 1.677, 6.272], [1.646, 4.786, 12.433], [7.146, 3.866, 5.857], [3.43, 4.216, 10.459], [3.027, 8.733, 10.257], [8.418, 10.17, 9.614], [2.737, 8.168, 11.758], [5.812, 2.971, 5.627], [6.757, 9.684, 17.632], [0.725, 6.669, 23.758], [7.729, 6.669, 23.751], [4.228, 0.05, 22.281], [5.978, 2.715, 23.381], [7.728, 0.052, 22.282], [5.978, 4.185, 21.988], [9.48, 6.714, 21.796], [9.477, 2.714, 23.388], [3.394, 5.586, 16.228], [1.008, 9.537, 18.096], [5.652, 4.357, 18.514], [3.534, 0.948, 16.686], [5.979, 6.713, 21.795], [9.478, 4.185, 21.997], [5.053, 2.953, 13.969], [9.84, 6.579, 18.236], [4.282, 5.615, 20.282], [6.105, 9.357, 19.488], [7.728, 5.3, 22.278], [7.724, 3.862, 23.808], [0.348, 5.56, 20.212], [0.728, 5.302, 22.284], [7.023, 3.613, 17.009], [6.319, 7.919, 15.85], [0.678, 0.353, 20.154], [9.543, 4.538, 19.015], [2.009, 1.942, 19.532], [4.678, 9.852, 16.004], [7.752, 5.394, 17.38], [2.474, 1.466, 21.798], [2.477, 9.438, 21.997], [9.36, 1.064, 19.444], [8.026, 2.735, 18.827], [1.98, 10.041, 16.067], [0.726, 0.052, 22.284], [5.98, 1.462, 21.798], [6.12, 6.071, 19.592], [2.474, 6.716, 21.8], [8.543, 2.556, 16.165], [4.228, 5.301, 22.279], [1.782, 7.407, 14.908], [4.23, 6.667, 23.754], [2.31, 2.633, 17.331], [9.477, 9.437, 21.992], [4.229, 3.86, 23.806], [4.706, 0.123, 20.091], [5.979, 9.434, 21.991], [3.806, 4.06, 17.54], [5.384, 3.832, 15.855], [7.866, 5.215, 20.188], [0.727, 1.42, 23.759], [1.198, 8.204, 19.796], [9.824, 7.561, 19.955], [2.478, 2.714, 23.384], [10.377, 0.907, 17.628], [7.726, 9.111, 23.809], [0.725, 9.112, 23.809], [2.441, 5.332, 18.497], [2.402, 7.888, 17.64], [2.866, 6.947, 19.529], [2.476, 7.964, 23.385], [4.228, 9.109, 23.808], [0.728, 3.862, 23.811], [9.542, 9.309, 18.873], [7.728, 1.419, 23.758], [6.94, 2.654, 13.751], [4.227, 1.418, 23.753], [2.478, 4.187, 21.995], [9.477, 1.465, 21.802], [5.978, 7.963, 23.381], [9.477, 7.963, 23.381], [8.575, 1.416, 14.231], [1.226, 6.124, 16.722], [3.834, 7.664, 15.679], [10.442, 2.504, 16.534], [0.142, 2.835, 19.505], [5.687, 2.21, 19.7], [0.85, 9.007, 15.044], [8.214, 7.731, 17.225], [5.108, 1.904, 17.543], [10.458, 4.287, 17.142], [10.232, 8.497, 16.42], [3.666, 2.971, 19.602], [3.298, 9.059, 12.993], [7.584, 0.213, 20.15], [7.487, 7.709, 19.439], [0.274, 2.199, 14.892], [2.576, 0.314, 18.451], [4.833, 7.748, 19.115], [2.497, 0.606, 13.19], [3.579, 1.783, 14.854], [9.874, 6.414, 12.246]]}, "structure_after_r2SCAN": {"cell_angstrom": [10.5, 10.5, 29.0], "elements": "Si Si Si Si O Si O O O O O O O O Si O Si O O O O Si Si O Si O Si Si O Si O Si O O Si O O Si Si O Si O O O Si O Si O O O O O O O O Si O O O Si O O O O O O Si O O O Si O O O O Hf Hf Hf O O Hf O Hf O Hf O O Hf O O Hf Hf O O Hf Hf O O Hf Hf O O O O Hf O O Hf O Hf O O Hf O O O O O O O Hf O O O O Hf Hf O O O O O Hf Hf O O O O O O O O Hf Hf Tb Tb Tb Ti O Tb Ti Tb O O O O O O O O O O Tb O O", "tags": "101101010100101010011001100100000010100100011100110111110010110101011110122222222111122111122121111111221112212121212212111211212211122212122222111111111111111111111", "positions_angstrom": [[6.732, 9.462, 15.664], [0.029, 0.477, 6.18], [5.456, 1.143, 10.995], [1.35, 1.089, 9.824], [0.359, 4.674, 5.541], [9.508, 2.612, 10.836], [9.82, 3.483, 7.563], [9.136, 1.209, 11.643], [0.684, 6.24, 7.75], [6.814, 0.333, 11.518], [0.181, 1.954, 5.528], [3.672, 9.9, 7.832], [10.064, 7.605, 9.907], [10.15, 7.222, 5.552], [4.736, 3.823, 9.489], [7.643, 7.976, 5.629], [10.282, 6.208, 9.079], [6.54, 6.491, 7.428], [8.519, 3.264, 5.26], [4.875, 0.037, 9.986], [1.095, 8.212, 11.97], [5.299, 6.483, 8.439], [2.772, 0.63, 7.23], [4.417, 4.528, 12.831], [8.293, 10.339, 11.165], [7.267, 3.893, 7.482], [9.726, 9.904, 8.701], [3.277, 5.071, 11.835], [4.418, 3.445, 7.931], [9.18, 8.419, 6.056], [9.658, 9.838, 5.38], [4.358, 3.107, 6.361], [4.987, 6.878, 5.349], [2.139, 1.494, 8.458], [0.273, 5.035, 11.748], [1.559, 10.446, 6.388], [7.877, 10.172, 14.819], [0.732, 6.16, 6.12], [6.57, 6.749, 5.839], [5.168, 7.99, 9.076], [3.713, 6.039, 6.012], [9.44, 8.628, 7.675], [3.912, 6.239, 7.616], [5.563, 2.57, 10.158], [4.182, 9.28, 9.262], [3.362, 6.706, 11.72], [8.556, 4.02, 8.437], [9.779, 0.637, 7.624], [4.698, 1.533, 12.358], [0.466, 10.234, 13.672], [2.232, 6.563, 5.619], [0.26, 2.281, 9.931], [5.562, 5.253, 9.469], [8.97, 9.0, 11.86], [8.38, 3.192, 9.83], [10.098, 7.839, 11.518], [7.074, 5.351, 5.189], [8.817, 5.601, 8.76], [9.865, 3.693, 12.004], [9.993, 3.36, 5.951], [0.511, 5.228, 10.154], [2.174, 1.046, 11.162], [3.708, 4.437, 5.664], [0.551, 10.14, 9.597], [3.584, 1.677, 6.272], [1.737, 4.799, 12.394], [7.146, 3.866, 5.857], [3.446, 4.24, 10.418], [2.992, 8.792, 10.248], [8.399, 10.122, 9.585], [2.725, 8.216, 11.744], [5.812, 2.971, 5.627], [7.174, 9.631, 17.259], [1.215, 6.632, 23.344], [8.219, 6.631, 23.337], [4.718, 0.012, 21.866], [6.468, 2.677, 22.967], [8.218, 0.014, 21.868], [6.468, 4.148, 21.574], [9.97, 6.676, 21.381], [9.967, 2.676, 22.973], [3.826, 5.589, 15.894], [1.483, 9.48, 17.651], [6.158, 4.299, 18.117], [4.079, 0.878, 16.39], [6.469, 6.675, 21.381], [9.969, 4.148, 21.583], [5.38, 3.021, 13.769], [10.269, 6.521, 17.839], [4.778, 5.577, 19.867], [6.581, 9.309, 19.12], [8.218, 5.262, 21.864], [8.214, 3.824, 23.394], [0.801, 5.503, 19.802], [1.218, 5.264, 21.869], [7.512, 3.564, 16.552], [6.71, 7.833, 15.509], [1.151, 0.305, 19.746], [10.005, 4.474, 18.618], [2.498, 1.892, 19.142], [5.163, 9.862, 15.538], [8.218, 5.345, 16.934], [2.965, 1.428, 21.384], [2.967, 9.4, 21.583], [9.847, 1.007, 19.015], [8.505, 2.695, 18.421], [2.459, 9.995, 15.578], [1.216, 0.014, 21.87], [6.47, 1.425, 21.384], [6.606, 6.027, 19.159], [2.964, 6.679, 21.386], [9.188, 2.573, 15.846], [4.718, 5.263, 21.865], [2.17, 7.252, 14.519], [4.72, 6.629, 23.339], [2.73, 2.596, 17.035], [9.967, 9.399, 21.578], [4.719, 3.822, 23.392], [5.18, 0.079, 19.694], [6.469, 9.397, 21.577], [4.251, 4.067, 17.186], [5.754, 3.903, 15.592], [8.346, 5.185, 19.778], [1.217, 1.382, 23.344], [1.652, 8.15, 19.359], [10.268, 7.517, 19.533], [2.968, 2.676, 22.97], [10.899, 0.861, 17.207], [8.216, 9.073, 23.394], [1.215, 9.074, 23.395], [2.903, 5.339, 18.146], [2.932, 7.895, 17.235], [3.362, 6.943, 19.132], [2.967, 7.927, 22.971], [4.718, 9.071, 23.393], [1.218, 3.825, 23.397], [10.011, 9.269, 18.415], [8.218, 1.382, 23.343], [7.256, 2.538, 13.767], [4.717, 1.38, 23.338], [2.968, 4.149, 21.58], [9.967, 1.428, 21.387], [6.468, 7.925, 22.967], [9.967, 7.926, 22.967], [9.092, 1.304, 14.064], [1.634, 6.147, 16.365], [4.214, 7.66, 15.271], [11.122, 2.495, 16.209], [0.618, 2.774, 19.085], [6.235, 2.193, 19.29], [1.318, 8.942, 14.56], [8.698, 7.706, 16.784], [5.664, 1.819, 17.143], [10.982, 4.26, 16.784], [10.819, 8.383, 16.038], [4.166, 2.911, 19.2], [3.204, 9.153, 12.988], [8.075, 0.177, 19.743], [7.984, 7.676, 19.033], [0.986, 2.187, 14.536], [3.052, 0.249, 18.053], [5.326, 7.713, 18.729], [2.539, 0.902, 13.237], [3.951, 1.952, 14.733], [9.902, 6.36, 12.238]]}, "notes_on_the_results": {"known_limit": "Where our DFT code holds a lanthanide's 4f shell in the core, it uses pslibrary's PAW files with an added f projector. That projector was set by agreement with VASP, so a repeat in VASP isn't wholly independent. "}, "run_times": ["melt and quench of 2 cells with the learned potential PET-MAD, 64 runs (165 atoms): 2,053 to 5,616 s each on 4 vCPUs (AMD EPYC, Intel Xeon).", "r²SCAN relaxation in our DFT code, 128 runs (165 atoms): 130 to 933 s each on 16 vCPUs (AMD EPYC, Intel Xeon).", "HSE06 single point in our DFT code, 4 runs (165 atoms): 661 to 766 s each on 16 vCPUs (AMD EPYC)."]}